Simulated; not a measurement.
{"subject": "Diffusion of one Pt adatom on Ni(111)", "series": ["Adatoms on Ni(111), in which the adatom changes", "Pt adatoms on metals' close-packed faces, in which the substrate's metal changes"], "substrate": "The cell has Ni₆₄ and one adatom, in 10.05 × 10.05 Å at 60°, and is 22.0 Å high. It was cut from the fcc crystal (a = 3.554 Å in RPBE), with close-packed rows along x, and its lowest 32 atoms are held. In RPBE the slab's moments of over 0.3 μB are all parallel. The clean slab was relaxed in each semilocal method, also from one random shake, which found nothing lower by over 0.02 eV. No other reconstruction was tried, whatever the real face does.", "method": {"RPBE": "Plane-wave PAW in the DFT code, with a cutoff of 420 eV (the middle of a smooth one), 3 × 3 k-points centred on Γ, Gaussian smearing of 0.15 eV extrapolated to zero, and a dipole correction. Spin is collinear, with a free moment. Each site and saddle is converged to 0.03 eV/Å on DFT's own forces, and each saddle's DFT curvature along its path is negative or nearly zero, unless a doubt says otherwise. Forces had an SCF tolerance of 1e-6 eV an atom, which is looser than the default. Each energy had the default, and the program's search for lower electronic states. In a magnetic slab that search keeps the order of the slab's moments.", "r²SCAN+rVV10": "Converged in the same way at its own lattice constant (-2.5%), with a cutoff of 570 eV. Its points began at RPBE's, and it had no search of its own for other sites or paths.", "search": "The learned potential PET-OMat-S v1.0.0, corrected to this case's 23 RPBE points, proposed the structures. From 6 unlike places it found 2 sites and traced 2 paths between sites, and 4 exchanges with one surface atom, of which DFT followed the lowest if it came within about 0.6 eV of the hops. Every energy here is DFT's, but which sites a saddle joins, and the stability of each point in other directions, rest on that corrected potential. An exchange that DFT didn't follow can still end far below the adatom's lowest site.", "left_out": "The energies have no zero-point or thermal part, and no spin–orbit coupling. The cell is neutral, and the surface has no defects but those named."}, "known_errors": ["Against 87 measured barriers on flat faces, mostly of metals, r²SCAN+rVV10's median error is 26% (0.08 eV), more often too high than too low, which misses our mark of 20%. Between cases that share an adatom or a substrate and differ by over 0.1 eV, it has the right order in 169 of 186 pairs, with a mean error of 47% of the mean difference. The measurements have errors too, and those of different laboratories sometimes differ severalfold. On the 67 that all three have, the median errors are 25% in r²SCAN+rVV10, 26% in PBEsol and 19% in RPBE.", "Against 26 measured adsorption energies of metal atoms, nearly all on metals, r²SCAN+rVV10's median error is 26% (0.53 eV; always guessing the measured median gives 15%), and it binds too strongly in 21. That misses our mark of 10%.", "A harder search from other starts, begun on another potential, was made for 24 random cases of this sort. It changed none of 31 barriers by over 0.03 eV, and 2 more had a value in only one of the searches. Rearranged structures are only met by chance, and it met one over 0.1 eV below the usual search's lowest in 1 of those cases. In one its lowest site was 1.6 eV (20%) higher.", "In 15 random cases on flat metals, two more layers with a finer k-mesh and more vacuum changed barriers by a mean of 0.01 eV (2% of their mean size) and at most 0.03 eV, and adsorption energies by a mean of 0.04 eV (1% or less of their mean size) and at most 0.14 eV. In 1 case the larger cell gave no barrier. In one more the two cells' lowest sites were unlike structures, 2.8 eV apart.", "In 11 random cases on flat metals, a wider cell changed barriers by a mean of 0.01 eV (3% of their mean size) and at most 0.07 eV, and adsorption energies by a mean of 0.04 eV (1% of their mean size) and at most 0.11 eV. In one more the two cells' lowest sites were unlike structures, 1.1 eV apart."], "meanings": "An adsorption energy is from the clean slab and the free atom, and is negative where the atom binds. A barrier for hopping is the highest saddle on the lowest route that was found from the adatom's lowest site to a copy of it, less that site's energy. A structure counts as rearranged, and not as a site, if an atom of the slab has left its place, or if the adatom lies over 2 Å below where it would touch the slab from above (by covalent radii).", "energies_eV": {"barrier for hopping, in the easiest direction": {"RPBE": 0.083, "r²SCAN+rVV10": 0.114}, "adsorption energy": {"RPBE": -4.117, "r²SCAN+rVV10": -5.09}}, "rates_per_second": {"about": "At 25, 100, 250 and 400 °C, for crossing one copy of that saddle from the site that its barrier counts from, by transition-state theory with no tunnelling or recrossing. Every method takes RPBE's prefactors, which treat the adatom alone, on a held slab, as a quantum harmonic oscillator. The prefactors haven't been checked against measurements, and an error of 0.1 eV in a barrier changes a rate 49-fold at 25 °C and 5.6-fold at 400 °C.", "hopping, in the easiest direction": {"prefactor": "1.5e12, 1.5e12, 1.5e12, 1.5e12 (from vibrations of 1.9, 1.9 and 4.1 THz at the site, and 2.4 and 4.1 THz across the saddle)", "RPBE": "5.8e10, 1.1e11, 2.3e11, 3.5e11", "r²SCAN+rVV10": "1.7e10, 4.2e10, 1.2e11, 2.0e11"}}, "routes_in_RPBE": {"barrier for hopping, in the easiest direction": "Routes of this height span the whole plane. On the corrected potential one of them has 2 moves, of 1.4 and 1.5 Å, and advances by (-1.3, 2.2) Å."}, "sites_and_saddles_in_RPBE": {"lowest site": {"place": "an fcc hollow (above no atom of the second layer)", "nearest_neighbours_A": "2 Ni at 2.43, 1 Ni at 2.44", "height_over_the_clean_slab's_outermost_atom_A": 1.95, "most_displaced_atom_of_the_slab": "Ni, by 0.06 Å", "adatom's_Bader_charge_e": -0.39, "adatom's_Hirshfeld_moment_muB_along_the_top_layer's": 0.4, "change_in_the_work_function_eV": -0.16, "atoms_around_the_adatom_A": "Pt 0.00 0.00 0.00; Ni 1.29 -0.75 -1.92; Ni -0.01 1.50 -1.92; Ni -1.30 -0.75 -1.92; Ni 2.51 1.45 -1.92; Ni -0.01 -2.91 -1.93; Ni -2.53 1.46 -1.93"}, "saddle of the hop": {"energy_over_the_lowest_site_eV": 0.083, "place": "a bridge", "nearest_neighbours_A": "2 Ni at 2.39, 1 Ni at 2.69, 1 Ni at 2.82", "height_over_the_clean_slab's_outermost_atom_A": 1.91, "most_displaced_atom_of_the_slab": "Ni, by 0.15 Å", "adatom's_Bader_charge_e": -0.4, "adatom's_Hirshfeld_moment_muB_along_the_top_layer's": 0.41, "change_in_the_work_function_eV": -0.16, "adatom's_rough_share_of_the_motion_along_the_path": 0.91, "atoms_around_the_adatom_A": "Pt 0.00 0.00 0.00; Ni -0.62 -1.23 -1.95; Ni 0.75 1.15 -1.96; Ni -1.75 1.01 -1.78; Ni 1.88 -1.09 -1.80; Ni -0.56 3.26 -1.91; Ni -3.10 -1.14 -1.91; Ni 0.70 -3.33 -1.90; Ni 3.24 1.06 -1.90; Ni -0.56 0.32 -3.94"}, "other site 1": {"energy_over_the_lowest_site_eV": 0.036, "place": "an hcp hollow (above an atom of the second layer)", "nearest_neighbours_A": "1 Ni at 2.43, 2 Ni at 2.44", "height_over_the_clean_slab's_outermost_atom_A": 1.95, "most_displaced_atom_of_the_slab": "Ni, by 0.05 Å", "adatom's_Bader_charge_e": -0.39, "adatom's_Hirshfeld_moment_muB_along_the_top_layer's": 0.43, "change_in_the_work_function_eV": -0.16, "atoms_around_the_adatom_A": "Pt 0.00 0.00 0.00; Ni 0.00 -1.49 -1.92; Ni 1.29 0.76 -1.92; Ni -1.30 0.76 -1.92; Ni 2.52 -1.44 -1.93; Ni -2.52 -1.45 -1.93; Ni 0.00 2.92 -1.93; Ni 0.00 0.01 -3.98"}}, "clean_surface": {"work_function_eV": {"RPBE": 4.86, "r²SCAN+rVV10": 4.98}, "top_layer's_d_band_centre_from_the_Fermi_level_eV": {"RPBE": {"Ni": -1.41}}, "largest_Hirshfeld_moment_of_an_atom_muB": {"RPBE": 0.71, "r²SCAN+rVV10": 0.84}}, "free_atom": {"moment_muB": {"RPBE": 2.0, "r²SCAN+rVV10": 2.0}}, "run_times": ["r²SCAN+rVV10 relaxation of a bulk metal in the DFT code (1 atoms): 9 s on 8 vCPUs (AMD EPYC).", "r²SCAN+rVV10 relaxation of a clean slab (64 atoms): 390 s on 16 vCPUs (AMD EPYC).", "RPBE relaxation of a bulk metal in the DFT code (1 atoms): 8 s on 8 vCPUs (AMD EPYC).", "RPBE relaxation of a clean slab, 2 runs (64 atoms): 31 to 157 s each on 16 vCPUs (AMD EPYC).", "search for sites and paths on the learned potential PET-OMat-S v1.0.0 (65 atoms): 134 s on 8 vCPUs (AMD EPYC).", "RPBE single points that steer the search in the DFT code, 3 runs (65 atoms): 201 to 241 s each on 16 vCPUs (Intel Xeon).", "search for sites and paths on the learned potential PET-OMat-S v1.0.0, corrected to the DFT points so far, 3 runs (65 atoms): 120 to 276 s each on 8 vCPUs (AMD EPYC).", "RPBE points that settle a minimum, and its search for lower states, in the DFT code, 2 runs (65 atoms): 648 to 1,223 s each on 16 vCPUs (Intel Xeon, Intel Xeon 6975P-C).", "RPBE points that settle a saddle, and its search for lower states, in the DFT code (65 atoms): 499 s on 16 vCPUs (Intel Xeon 6975P-C).", "RPBE single point of a clean slab, with the search for lower states, in the DFT code (64 atoms): 146 s on 16 vCPUs (AMD EPYC).", "RPBE states of a free atom in the DFT code (1 atoms): 24 s on 8 vCPUs (AMD EPYC).", "RPBE single points for the adatom's vibrations in the DFT code, 2 runs (65 atoms): 253 to 265 s each on 16 vCPUs (AMD EPYC).", "r²SCAN+rVV10 single point of a clean slab, with the search for lower states, in the DFT code (64 atoms): 671 s on 16 vCPUs (Intel Xeon 6975P-C).", "r²SCAN+rVV10 states of a free atom in the DFT code (1 atoms): 323 s on 8 vCPUs (AMD EPYC).", "r²SCAN+rVV10 points that settle a minimum, and its search for lower states, in the DFT code, 2 runs (65 atoms): 721 to 1,120 s each on 16 vCPUs (AMD EPYC, Intel Xeon).", "r²SCAN+rVV10 points that settle a saddle, and its search for lower states, in the DFT code (65 atoms): 843 s on 16 vCPUs (AMD EPYC)."]}